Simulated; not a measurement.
{"formula": "KPb2Cl5", "space_group": "P2_1/c", "property": "the gap in a hybrid whose exact exchange follows the crystal's screening at every distance", "method": {"name": "a range-separated dielectric-dependent hybrid, starting from the crystal as relaxed in r²SCAN+rVV10", "program": "dft", "run_in": "DD-RSH-CAM with spin–orbit coupling", "in_general": "DD-RSH-CAM (Chen et al., 2018, Phys. Rev. Materials 2, 073803) has full exact exchange at short range, and at long range a share 1/ε∞, by r²SCAN. Elements beyond Ni bring spin–orbit coupling, except beside some lanthanides. Zero-point motion is omitted. On 37 semiconductors without O or Cu, at measured cells, its mean error was 0.16 eV, and plain HSE06's 0.22. Many oxides' gaps are 0.5 to 1 eV too wide. The DFT code gives the permittivity, the screening and the levels. Our own scripts fit the range, and find the band edges, taking levels between the k-mesh's points from a like hybrid of shorter range."}, "structure": {"cell": {"a": 8.81, "b": 7.871, "c": 12.409, "beta": 89.98}, "sites": [["K", "4e", 0.0088, 0.0513, 0.3302], ["Pb", "4e", 0.2449, 0.5689, 0.4931], ["Pb", "4e", 0.5065, 0.0124, 0.3248], ["Cl", "4e", 0.0422, 0.1786, 0.0843], ["Cl", "4e", 0.2638, 0.6891, 0.7222], ["Cl", "4e", 0.2702, 0.156, 0.8113], ["Cl", "4e", 0.2747, 0.5386, 0.9988], ["Cl", "4e", 0.4571, 0.1671, 0.0978]], "relaxed_in": "r²SCAN+rVV10", "starting_structure": "a measured one from the Crystallography Open Database"}, "values": {"band_gap_by_DD-RSH-CAM_in_eV": 5.02, "excess_of_the_least_direct_gap_over_the_band_gap_by_DD-RSH-CAM_in_eV": 0.1, "electronic_permittivity_by_r²SCAN": 3.93, "inverse_range_of_the_screening_in_Å⁻¹": 1.23}, "notes_on_the_results": {"notes": ["The DFT code calculated the crystal as relaxed in r²SCAN+rVV10, with no atom moved, and made its orbitals self-consistent in the dielectric-dependent hybrid DD-RSH-CAM. Here its share of exact exchange falls from 100% at short range to 25.4% at long range, and the rest is PBE's. The share is half way down when two electrons are 0.39 Å apart.", "The share at long range is the inverse of the electronic permittivity, which by perturbation theory in r²SCAN is 3.93, the mean of the principal values 3.86, 3.93 and 4.01.", "The inverse range, μ = 1.23 Å⁻¹, is fitted to the screening, as calculated at 1950 wavevectors in the random-phase approximation on r²SCAN's bands.", "Band gap in DD-RSH-CAM, with spin–orbit coupling: 5.02 eV, indirect, from Γ to a point near k = (0.09, 0.3, 0.48). The least direct gap is 5.12 eV, at a point near k = (0.12, 0.21, 0.14). Without the coupling the band gap is 5.59 eV. Here k is in the reciprocal axes of the conventional cell."]}, "run_times": {"this_calculation": ["r²SCAN DFPT permittivity and Born charges with their ground state (32 atoms, 18 k-points, 96-point k-mesh for the field's response in a reduced basis): 21 min on 16 vCPUs (Intel Xeon).", "RPA@r²SCAN dielectric matrix at one q-point with its ground state (32 atoms, 1 k-point, 3,590 empty bands, 100 eV screening cutoff): 2.5 min on 16 vCPUs (AMD EPYC).", "DD-RSH-CAM single point (32 atoms, 8 k-points): 3.6 min on 32 vCPUs (AMD EPYC).", "DD-RSH-CAM's screened stand-in single point with band energies (32 atoms, 8 k-points, bands at 6 k-points): 6.6 min on 32 vCPUs (Intel Xeon).", "r²SCAN+SOC single point with band energies (32 atoms, 8 k-points, with a search for the band edges over many further k-points): 2.6 h on 16 vCPUs (AMD EPYC).", "DD-RSH-CAM+SOC single point (32 atoms, 8 k-points): 24 min on 32 vCPUs (AMD EPYC).", "DD-RSH-CAM's screened stand-in+SOC single point with band energies (32 atoms, 8 k-points, bands at 4 k-points): 28 min on 32 vCPUs (AMD EPYC).", "Together these used 82 vCPU-hours."]}}